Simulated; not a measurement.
{"series": "Ba on Ga's site in different crystals, at a charge of −1, as a scatterer of heat", "what_changes": "the host, in order of its own conductivity", "about": "These values are gathered from the members' own records, and the series may have further members that aren't given here. A pair of members is compared in the methods that have both. The methods disagree on it if two put it in opposite orders, each by more than any stated margin, and it's otherwise too close to tell if one is within that margin. Signs are counted likewise. A percentage is null where the mean size is within the margin. Agreement between methods doesn't show that they're right.", "quantities": [{"quantity": "the thermal resistivity that 1e20 defects per cm³ add at 300 K, in m K/kW", "methods_and_checks": ["Each value is from VASP's force constants in that method, our T-matrix for one defect, and phono3py's Boltzmann equation, with our own sum over the three lowest branches. HSE06 and PBEsol take part of their force constants from r²SCAN, so the three aren't independent. Scattering by free carriers is left out, and for dopants that give them the measured added resistivity is typically four times r²SCAN's. For other impurities r²SCAN's is typically off by a factor of 1.6, either way. Both missed our pass mark of 1.5. Defects nearly always lower the conductivity, so the tally of signs says little here."], "members": [{"member": "β-Ga2O3", "note": "It's at 4i (0.0907, 0, 0.295).", "r²SCAN": 34.4, "HSE06": 36.8, "PBEsol": 36.4}, {"member": "GaAs", "note": "It's rough in every method, for a reason that its own record gives. In r²SCAN the guest has moved 0.8 Å off the site of the Ga that it replaces, so it isn't a plain substitution.", "r²SCAN": 41.6, "HSE06": 41.1, "PBEsol": 53.0}, {"member": "GaN", "r²SCAN": 8.51, "HSE06": 8.16, "PBEsol": 8.63}], "agreement": {"all methods": {"on_each_member's_sign": {"agree": 3, "disagree": 0}, "on_each_pair's_order": {"agree": 3, "disagree": 0}}, "HSE06 against r²SCAN": {"on_each_member's_sign": {"agree": 3, "disagree": 0}, "on_each_pair's_order": {"agree": 3, "disagree": 0}, "mean_difference": 0.517, "mean_absolute_difference_as_percent_of_the_mean_size": 3.8, "mean_absolute_difference_in_changes_between_members_as_percent_of_their_mean_size": 8.8}, "PBEsol against r²SCAN": {"on_each_member's_sign": {"agree": 3, "disagree": 0}, "on_each_pair's_order": {"agree": 3, "disagree": 0}, "mean_difference": 4.51, "mean_absolute_difference_as_percent_of_the_mean_size": 16.0, "mean_absolute_difference_in_changes_between_members_as_percent_of_their_mean_size": 34.1}}}, {"quantity": "the fall in the conductivity, as a mean over directions, at 300 K with 1e20 defects per cm³, in per cent", "methods_and_checks": ["Each value is from VASP's force constants in that method, our T-matrix for one defect, and phono3py's Boltzmann equation, with our own sum over the three lowest branches. HSE06 and PBEsol take part of their force constants from r²SCAN, so the three aren't independent. Scattering by free carriers is left out, and for dopants that give them the measured added resistivity is typically four times r²SCAN's. For other impurities r²SCAN's is typically off by a factor of 1.6, either way. Both missed our pass mark of 1.5. Defects nearly always lower the conductivity, so the tally of signs says little here."], "members": [{"member": "β-Ga2O3", "note": "It's at 4i (0.0907, 0, 0.295).", "r²SCAN": 39.6, "HSE06": 37.7, "PBEsol": 38.5}, {"member": "GaAs", "note": "It's rough in every method, for a reason that its own record gives. In r²SCAN the guest has moved 0.8 Å off the site of the Ga that it replaces, so it isn't a plain substitution.", "r²SCAN": 64.2, "HSE06": 65.8, "PBEsol": 66.2}, {"member": "GaN", "r²SCAN": 66.8, "HSE06": 65.7, "PBEsol": 65.6}], "agreement": {"margin": 1.0, "all methods": {"on_each_member's_sign": {"agree": 3, "disagree": 0}, "on_each_pair's_order": {"agree": 2, "disagree": 0, "too_close_to_tell": 1}}, "HSE06 against r²SCAN": {"on_each_member's_sign": {"agree": 3, "disagree": 0}, "on_each_pair's_order": {"agree": 2, "disagree": 0, "too_close_to_tell": 1}, "mean_difference": -0.467, "mean_absolute_difference_as_percent_of_the_mean_size": 2.7, "mean_absolute_difference_in_changes_between_members_as_percent_of_their_mean_size": 12.9}, "PBEsol against r²SCAN": {"on_each_member's_sign": {"agree": 3, "disagree": 0}, "on_each_pair's_order": {"agree": 2, "disagree": 0, "too_close_to_tell": 1}, "mean_difference": -0.1, "mean_absolute_difference_as_percent_of_the_mean_size": 2.5, "mean_absolute_difference_in_changes_between_members_as_percent_of_their_mean_size": 11.8}}}, {"quantity": "the guest's mean stiffness against being moved alone, as a change in per cent from that of the atom that it replaces", "methods_and_checks": ["Each value is from VASP's force constants in that method, our T-matrix for one defect, and phono3py's Boltzmann equation, with our own sum over the three lowest branches. HSE06 and PBEsol take part of their force constants from r²SCAN, so the three aren't independent. Scattering by free carriers is left out, and for dopants that give them the measured added resistivity is typically four times r²SCAN's. For other impurities r²SCAN's is typically off by a factor of 1.6, either way. Both missed our pass mark of 1.5."], "members": [{"member": "β-Ga2O3", "note": "It's at 4i (0.0907, 0, 0.295).", "r²SCAN": -36.0, "HSE06": -34.0, "PBEsol": -33.0}, {"member": "GaAs", "note": "It's rough in every method, for a reason that its own record gives. In r²SCAN the guest has moved 0.8 Å off the site of the Ga that it replaces, so it isn't a plain substitution.", "r²SCAN": -32.0, "HSE06": -34.0, "PBEsol": -35.0}, {"member": "GaN", "r²SCAN": -24.0, "HSE06": -22.0, "PBEsol": -22.0}], "agreement": {"margin": 2.0, "all methods": {"on_each_member's_sign": {"agree": 3, "disagree": 0}, "on_each_pair's_order": {"agree": 2, "disagree": 0, "too_close_to_tell": 1}}, "HSE06 against r²SCAN": {"on_each_member's_sign": {"agree": 3, "disagree": 0}, "on_each_pair's_order": {"agree": 2, "disagree": 0, "too_close_to_tell": 1}, "mean_difference": 0.667, "mean_absolute_difference_as_percent_of_the_mean_size": 6.5, "mean_absolute_difference_in_changes_between_members_as_percent_of_their_mean_size": 33.3}, "PBEsol against r²SCAN": {"on_each_member's_sign": {"agree": 3, "disagree": 0}, "on_each_pair's_order": {"agree": 2, "disagree": 0, "too_close_to_tell": 1}, "mean_difference": 0.667, "mean_absolute_difference_as_percent_of_the_mean_size": 8.7, "mean_absolute_difference_in_changes_between_members_as_percent_of_their_mean_size": 50.0}}}]}